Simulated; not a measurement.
{"formula": "LiH", "space_group": "Fm-3m", "property": "the optical frequencies, with the atoms that move in each", "method": {"name": "lattice dynamics at Γ, starting from the crystal as relaxed in r²SCAN+rVV10", "program": "our DFT code", "run_in": "r²SCAN+rVV10", "as_run": ["Our DFT code calculated the vibrations at Γ from displacements in r²SCAN+rVV10, for the relaxed crystal."], "in_general": "The harmonic frequencies at the zone centre of the primitive cell are calculated in the ground state's own method and magnetic order, for a metal or an insulator. They leave out the longitudinal shift, anharmonicity and the rest of the zone, so they can't show that a crystal is stable. Against 15 or more crystals' measurements, r²SCAN's and HSE06's highest frequency was typically 2 or 3% off, more if soft. Our DFT code gives the force constants, or VASP the forces on displaced atoms, from which our own scripts take them. The scripts impose the crystal's symmetry and the acoustic sum rule, and find the modes."}, "notes": ["Our DFT code calculated the vibrations at Γ from displacements in r²SCAN+rVV10, for the relaxed crystal."], "structure": {"cell": {"a": 3.998}, "sites": [["Li", "4a", 0, 0, 0], ["H", "4b", 0.5, 0.5, 0.5]], "relaxed_in": "r²SCAN+rVV10", "starting_structure": "a measured one, of the deuterated compound, from the Crystallography Open Database"}, "values": {"lowest_optical_vibration_at_Γ_in_cm⁻¹": 614, "highest_vibration_at_Γ_without_the_longitudinal_shift_in_cm⁻¹": 614}, "notes_on_the_results": {"notes": ["Optical vibrations at Γ in cm⁻¹: 614 (×3). Its kinetic energy is 87% H and 13% Li. In a polar crystal these are the transverse frequencies.", "Each element's frequency in cm⁻¹, if one of its atoms moved in every primitive cell, all in step, with the other atoms held, as a root mean square over sites and directions: Li 219 and H 573. That leaves out the forces between an atom and its own copies, the nearest 2.8 Å away, so an atom that moved alone could be far faster. The root mean square of all the frequencies at Γ, with the three acoustic ones as zero, is 434 cm⁻¹."]}, "run_times": {"this_calculation": ["Our DFT code, r²SCAN+rVV10 finite-difference Γ-point phonons with their ground state (2 atoms, 8×8×8 k-mesh): 7 s on 4 vCPUs (Intel Xeon)."]}}